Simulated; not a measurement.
{"formula": "(NH4)2S", "space_group": "Fm-3m", "property": "band gap", "method": {"name": "HSE06, without phonons or spin–orbit coupling, but for the values that name the coupling", "program": "dft", "known_error": "In our tests on crystals of molecules or rare-gas atoms, HSE06's gap was 2 to 4.6 eV narrower than our G₀W₀'s and 3.8 narrower than one measured band gap, though 0.3 above one edge of absorption."}, "structure": {"cell": {"a": 7.512}, "sites": [["N", "8c", 0.25, 0.25, 0.25], ["H", "32f", 0.1694, 0.1694, 0.1694], ["S", "4a", 0, 0, 0]], "relaxed_in": "r²SCAN+rVV10", "starting_structure": "a calculated one from the Open Quantum Materials Database"}, "values": {"band_gap_eV": 4.53, "gap_type": "indirect", "valence_top_at": "X", "conduction_bottom_at": "Γ", "least_direct_gap_eV": 5.01, "least_direct_gap_at": "Γ", "band_gap_with_spin_orbit_eV": 4.51}, "ground_state": {"method": "r²SCAN+rVV10", "program": "dft", "energy_above_hull_meV_per_atom": 0, "band_gap_eV": 3.65, "magnetic_order": "none"}, "notes_on_the_results": {"notes": ["The gap with spin–orbit coupling is HSE06's, less the 0.02 eV that the coupling takes from the gap in r²SCAN on this structure.", "The remaining notes are on the crystal's structure and ground state.", "The crystal's relaxation began in space group I4/mmm with 11 atoms in the primitive cell, and ended within 0.03 Å of the higher symmetry of space group Fm-3m."]}, "run_times": {"this_property": ["HSE06 single point (11 atoms, 4×4×4 k-mesh): 7 s on 16 vCPUs (Intel Xeon).", "r²SCAN single point, 2 runs (11 atoms): 3 s (5×5×5 k-mesh) and 5 s (7×7×7 k-mesh) on 4 vCPUs (Intel Xeon).", "r²SCAN single point with band energies, 2 runs (11 atoms, 5×5×5 k-mesh): 4 s (bands at 5 k-points) and 6 s (bands at 30 k-points) on 4 vCPUs (Intel Xeon).", "r²SCAN+SOC single point with band energies (11 atoms, 5×5×5 k-mesh, with a search for the band edges over many further k-points): 4 s on 16 vCPUs (Intel Xeon).", "Together these used 4.1 vCPU-minutes.", "Of these, the runs added for a study of the band edges with spin–orbit coupling (methods run: r²SCAN, r²SCAN+SOC) used 2.3 vCPU-minutes.", "A calculation may also rest on runs that weren't added for it."]}}